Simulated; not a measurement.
{"title": "Al(CH₃)₃(g) → Al(CH₃)₂* + CH₃*, at two top atoms that face each other across a trough (bare Al and bare N) on AlN(10-10)", "sort": "dissociative adsorption", "process": "epitaxy on AlN from the vapour, or its doping, pretreatment or contamination", "equation": "Al(CH₃)₃(g) → Al(CH₃)₂* + CH₃*", "surface": "AlN(10-10): the unreconstructed m-plane. It is clean. The site is two top atoms that face each other across a trough (Al and N), which are bare. In the equation, * marks a group on the surface.", "molecules": ["trimethylaluminium"], "series": [{"series": "dissociative adsorption, as the crystal changes (reaction: Al(CH₃)₃(g) → Al(CH₃)₂* + CH₃*; face: (10-10); cover of the other sites: none; site: two top atoms that face each other across a trough)", "what_changes": "the crystal", "here": "AlN, at two top atoms that face each other across a trough (bare Al and bare N)"}, {"series": "dissociative adsorption, as the site changes (reaction: Al(CH₃)₃(g) → Al(CH₃)₂* + CH₃*; crystal: AlN; face: (10-10); cover of the other sites: none)", "what_changes": "the site", "here": "at two top atoms that face each other across a trough (bare Al and bare N)"}, {"series": "dissociative adsorption, as the reaction changes (crystal: AlN; face: (10-10); cover of the other sites: none; at two top atoms that face each other across a trough (bare Al and bare N))", "what_changes": "the reaction", "here": "Al(CH₃)₃(g) → Al(CH₃)₂* + CH₃*"}], "method": {"slab": "The slab has 6 atomic layers, and was built at the bulk's r²SCAN+rVV10 lattice constants. Its lowest two layers are held, as is the underside's ending of H. The top's reconstruction and cover were chosen, and weren't tested against others. For this record DFT relaxed all but the 48 held atoms of the slab's 112 (Al₄₈N₄₈H₁₆), in a periodic cell of 12.42 by 9.95 Å at 90° (1.23 nm²) that is 25 Å high.", "dft": "Plane-wave PAW DFT in our DFT code, with a cutoff of 510 eV (around which the plane waves fade out), a 2×2 mesh of k-points shifted from Γ by 0.5 and 0.5 of a step, Gaussian smearing of 0.02 eV and a dipole correction. Each gas is one molecule in a box, at the same cutoff. Structures were converged on r²SCAN+rVV10's own forces, to 0.03 eV/Å unless a doubt says otherwise, by our optimiser, in which a learned potential only chooses the next point. Each energy is then a single point with a search for lower electronic states, magnetic ones included. The values in HSE06-D3(BJ), rev-vdW-DF2, RPBE and ωB97M-V are such single points on r²SCAN+rVV10's structures, and not those methods' own minima or saddles. RPBE has no dispersion term, so can put a state that dispersion binds, as it does a large adsorbed molecule, far too high.", "search": "Paths were searched with the potential PET-MAD (PET-MAD-S 1.6, learned from r²SCAN without spin), with D3(BJ) added. From 2 choices of reacting atoms it relaxed 109 poses with the bonds half made, tried to climb from 18 of them to saddles, and drove the bonds from 10 other starts, and found 8 paths, repeats included. The choices were of these sorts: Al(CH₃)₂ goes to the Al atom and CH₃ to the N atom; Al(CH₃)₂ goes to the N atom and CH₃ to the Al atom. One of the lowest paths was then tried in DFT. Each saddle has a negative curvature in DFT, and was followed down on both sides. A lower path, or another reaction altogether, may exist. Any barrier between the gas and the path's start wasn't searched for in DFT.", "zero_point_terms": "They are harmonic, from the vibrations of 15 atoms at and around the reacting bonds, with all the others held. Each is for r²SCAN+rVV10's own states, and needn't suit a method whose value is between others. None is given for a value whose free molecule isn't wholly among those atoms. ", "warnings": "The optimiser's points go through the program's interface for dynamics, which can warn of a trajectory's energy whenever the search jumps to an unrelated structure. A real change of electronic state at a given structure shows against its single point, and is then listed as a doubt."}, "known_errors": ["This sort of step missed our check against measurements. Against 3 measured activation energies of hydrides' and HCl's sticking on Si(001) and Ge(001), with zero-point terms added and the lowest of our mechanisms for each, r²SCAN+rVV10 was off by 0.33 eV on average (98% of their mean size), and too low in each. On the same structures the error was 0.26 eV (77%) in HSE06-D3(BJ), 0.21 eV (62%) in rev-vdW-DF2, 0.19 eV (57%) in RPBE. An apparent activation energy of sticking is only a rough measure of the saddle's energy from the gas.", "In 94 random steps of this kind, a second search with two to four times the tries found a path more than 0.1 eV lower, or one with no barrier, in 6, where barriers averaged 1.0 eV. Six slower ones hadn't ended, and neither search can find a mechanism that wasn't among its routes.", "On our structures, mostly of non-metals, VASP's single points repeated 133 of r²SCAN+rVV10's barriers to 0.008 eV on average (1% of their mean size), and 159 reaction energies to 0.012 eV (1%). A finer k-mesh moved such values by under 0.01 eV on average (under 1%), and by 0.17 eV at most.", "Energies are electronic ones, extrapolated to no smearing, with no zero-point, thermal or entropy terms and no spin–orbit coupling. They hold for this slab and coverage, and the slab's size wasn't varied for this case."], "doubts": ["Some of these results are doubtful; see the notes after them."], "reacting_bonds": {"site_and_mechanism": "Al(CH₃)₂ goes to the N atom and CH₃ to the Al atom", "bonds_to_form": ["Al113–N14", "C114–Al2"], "bonds_to_break": ["Al113–C114"]}, "outcome": "One saddle was found on the path.", "values": [{"quantity": "barrier", "definition": "The energy of the saddle less that of the adsorbed complex. The path itself starts 0.33 eV above the latter, and no barrier between those two was calculated.", "eV": {"r²SCAN+rVV10": 0.39, "HSE06-D3(BJ)": 0.41, "rev-vdW-DF2": 0.4, "RPBE": 0.46, "ωB97M-V": 0.39}, "agreement": "The slab's 4 methods with dispersion span 0.02 eV, or 5% of r²SCAN+rVV10's value.", "zero_point_term_to_add_eV": {"r²SCAN+rVV10": -0.01}}, {"quantity": "saddle's energy from the gas", "definition": "The energy of the saddle less that of the reactants apart. It's negative where the saddle lies below the gas's level.", "eV": {"r²SCAN+rVV10": -2.63, "HSE06-D3(BJ)": -2.84, "rev-vdW-DF2": -2.31, "RPBE": -1.23, "ωB97M-V": -2.67}, "agreement": "The slab's 4 methods with dispersion agree on the sign, and span 0.53 eV, or 20% of r²SCAN+rVV10's value. RPBE, without dispersion, has the same sign as r²SCAN+rVV10."}, {"quantity": "reverse barrier", "definition": "The energy of the saddle less that of the path's end.", "eV": {"r²SCAN+rVV10": 0.73, "HSE06-D3(BJ)": 0.79, "rev-vdW-DF2": 0.72, "RPBE": 0.78, "ωB97M-V": 0.73}, "agreement": "The slab's 4 methods with dispersion span 0.07 eV, or 10% of r²SCAN+rVV10's value.", "zero_point_term_to_add_eV": {"r²SCAN+rVV10": 0.0}}, {"quantity": "adsorption energy", "definition": "The energy of the adsorbed complex less that of the reactants apart. It's negative where the gas binds, before it reacts. Only places near the reacting sites were searched.", "eV": {"r²SCAN+rVV10": -3.02, "HSE06-D3(BJ)": -3.25, "rev-vdW-DF2": -2.71, "RPBE": -1.69, "ωB97M-V": -3.06}, "agreement": "The slab's 4 methods with dispersion agree on the sign, and span 0.54 eV, or 18% of r²SCAN+rVV10's value. RPBE, without dispersion, has the same sign as r²SCAN+rVV10."}, {"quantity": "reaction energy", "definition": "The energy of the path's end less that of the reactants apart. It's negative where the step releases energy. The product is the minimum in which this path ends, and may not be the lowest.", "eV": {"r²SCAN+rVV10": -3.36, "HSE06-D3(BJ)": -3.62, "rev-vdW-DF2": -3.03, "RPBE": -2.01, "ωB97M-V": -3.4}, "agreement": "The slab's 4 methods with dispersion agree on the sign, and span 0.59 eV, or 18% of r²SCAN+rVV10's value. RPBE, without dispersion, has the same sign as r²SCAN+rVV10."}], "notes": ["The first search's path had its top at -2.63 eV from the reactants apart in r²SCAN+rVV10, and a saddle at which none of the step's bonds was clearly changing. So the search was repeated from another seed. That gave a path whose saddles and end reach -2.63 eV, and whose last energy, with any further reactions, is -3.36 eV. It was less sound or not clearly better, so this record gives the first. The first's last energy is -3.36 eV.", "No rate is given, since the barrier or the vibrations that were calculated don't support one."], "states": {"about": "All of these are r²SCAN+rVV10's, unless a key names another method. An atom's number is its place in the cell, and a bonded neighbour is any atom within about 1.3 times the sum of the covalent radii, which at a saddle can be a mere contact. Energies count from the surface before the step, with any arriving gas far away. An imaginary wavenumber is from DFT's curvature along a direction that the optimiser's model gave, so its size is a lower limit. Stiff vibrations are the harmonic ones above 1300 cm⁻¹, of the atoms around the reacting bonds alone. A slab's gap and edges are those of the whole thin slab at its k-points, surface states and underside included, so they aren't the material's own. Those points omit Γ, so they can overstate even the slab's gap, and serve only to compare states. Where a molecule has no bound empty level, its LUMO is a state of its box. The dipole is the whole cell's, and is positive where its positive end is on top.", "in_order": [{"state": "the surface before the step", "is": "a minimum", "bonded_neighbours_Å": {"Al2": "N6 1.76, N22 1.84, N23 1.84", "N14": "Al10 1.76, Al19 1.83, Al18 1.83"}, "bader_charges_e": {"Al2": 2.43, "N14": -2.42}, "gap_eV": {"r²SCAN+rVV10": 3.45, "HSE06-D3(BJ)": 4.18}, "band_edges_from_the_vacuum_eV": {"r²SCAN+rVV10": {"highest_filled": -5.82, "lowest_empty": -2.37}, "HSE06-D3(BJ)": {"highest_filled": -6.3, "lowest_empty": -2.12}}, "dipole_e_Å": 0.98}, {"state": "the arriving gas", "is": "a molecule of AlC₃H₉", "lengths_Å": {"Al113–C114": 1.95}, "stiff_vibrations_per_cm": [1443, 1447, 3010, 3071, 3097], "bonded_neighbours_Å": {"Al113": "C122 1.95, C118 1.95, C114 1.95", "C114": "H116 1.09, H117 1.09, H115 1.10, Al113 1.95"}, "bader_charges_e": {"Al113": 2.35, "C114": -0.75}, "homo_lumo_gap_eV": {"r²SCAN+rVV10": 5.76, "HSE06-D3(BJ)": 6.41}}, {"state": "the adsorbed complex", "is": "a minimum off the path, the lowest that was found with the gas whole, which may lie at another site", "energy_eV": -3.02, "lengths_Å": {"Al113–C114": 2.32, "Al113–N14": 1.88, "C114–Al10": 2.06}, "stiff_vibrations_per_cm": [1426, 1445, 2947, 3011, 3083], "bonded_neighbours_Å": {"Al10": "N30 1.88, N31 1.88, N14 1.89, C114 2.06", "N14": "Al19 1.86, Al18 1.87, Al113 1.88, Al10 1.89", "Al113": "N14 1.88, C122 1.96, C118 1.97, C114 2.32", "C114": "H117 1.09, H116 1.10, H115 1.10, Al10 2.06, Al113 2.32"}, "bader_charges_e": {"Al10": 2.49, "N14": -2.52, "Al113": 2.41, "C114": -0.89, "sum over the atoms from the gas": -0.01}, "gap_eV": {"r²SCAN+rVV10": 3.48, "HSE06-D3(BJ)": 4.24}, "dipole_e_Å": 0.89, "other_bonds_since_the_reactants": "Al10–C114 formed"}, {"state": "the path's start", "is": "a minimum", "energy_eV": -2.69, "lengths_Å": {"Al113–N14": 1.9, "C114–Al2": 2.08, "Al113–C114": 2.24}}, {"state": "the saddle", "is": "a saddle", "energy_eV": -2.63, "lengths_Å": {"Al113–N14": 1.86, "C114–Al2": 2.1, "Al113–C114": 2.29}, "angles_deg": {"C114–Al113–N14": 103, "Al113–C114–Al2": 96}, "imaginary_wavenumber_per_cm": 70, "stiff_vibrations_per_cm": [1420, 1474, 2823, 2948, 3102], "bonded_neighbours_Å": {"Al2": "N6 1.81, N23 1.91, N22 1.93, C114 2.10", "N14": "Al10 1.84, Al113 1.86, Al18 1.87, Al19 1.90", "Al113": "N14 1.86, C122 1.96, C118 2.03, C114 2.29", "C114": "H117 1.09, H116 1.10, H115 1.12, Al2 2.10, Al113 2.29"}, "bader_charges_e": {"Al2": 2.48, "N14": -2.52, "Al113": 2.42, "C114": -0.81, "sum over the atoms from the gas": -0.03}, "gap_eV": {"r²SCAN+rVV10": 3.06, "HSE06-D3(BJ)": 3.81}, "dipole_e_Å": 1.12}, {"state": "the path's end", "is": "a minimum", "energy_eV": -3.36, "lengths_Å": {"Al113–N14": 1.92, "C114–Al2": 1.98, "Al113–C114": 3.48}, "stiff_vibrations_per_cm": [1442, 1454, 2960, 3048, 3091], "bonded_neighbours_Å": {"Al2": "N6 1.82, N23 1.94, N22 1.99, C114 1.98", "N14": "Al18 1.87, Al10 1.88, Al19 1.91, Al113 1.92", "Al113": "N14 1.92, N13 2.02, C122 1.94, C118 2.14", "C114": "H115 1.09, H117 1.09, H116 1.10, Al2 1.98"}, "bader_charges_e": {"Al2": 2.47, "N14": -2.5, "Al113": 2.43, "C114": -0.71, "sum over the atoms from the gas": 0.01}, "gap_eV": {"r²SCAN+rVV10": 2.76, "HSE06-D3(BJ)": 3.52}, "dipole_e_Å": 0.96, "other_bonds_since_the_reactants": "Al10–C118 and N13–Al113 formed"}]}, "structures": {"about": "Positions in Å of the reacting groups and the atoms that hold them, with the vacuum along +z. The slab is periodic in its plane, so two bonded atoms may be printed a cell apart. The minima and saddles are r²SCAN+rVV10's.", "the path's start": "Al2 4.69 2.55 13.81; N6 4.66 4.36 13.72; Al10 4.66 -2.43 13.53; N13 1.55 -0.66 13.69; N14 4.64 -0.63 13.80; Al18 3.06 -0.02 12.91; Al19 6.23 -0.02 12.92; N22 3.14 1.86 12.92; N23 6.20 1.86 12.87; Al113 4.55 -0.08 15.62; C114 5.10 2.08 15.80; H115 5.64 1.42 16.49; H116 5.87 2.86 15.68; H117 4.32 2.55 16.40; C118 5.84 -1.21 16.60; H119 5.76 -1.13 17.69; H120 5.68 -2.28 16.38; H121 6.88 -1.00 16.33; C122 2.82 0.16 16.52; H123 2.23 -0.77 16.58; H124 3.00 0.50 17.54; H125 2.16 0.89 16.04", "the saddle": "Al2 4.70 2.52 13.82; N6 4.66 4.33 13.75; Al10 4.67 -2.44 13.62; N13 1.56 -0.65 13.69; N14 4.61 -0.60 13.70; Al18 3.05 -0.01 12.86; Al19 6.23 -0.01 12.90; N22 3.13 1.86 12.91; N23 6.21 1.86 12.86; Al113 4.38 -0.27 15.52; C114 5.20 1.85 15.76; H115 5.81 1.02 16.20; H116 6.01 2.60 15.70; H117 4.55 2.21 16.56; C118 5.25 -1.97 16.20; H119 4.96 -2.20 17.23; H120 5.00 -2.95 15.71; H121 6.34 -1.93 16.17; C122 2.79 0.17 16.56; H123 2.10 -0.68 16.61; H124 3.07 0.42 17.59; H125 2.22 1.01 16.17", "the path's end": "Al2 4.69 2.60 13.89; N6 4.64 4.40 13.68; Al10 4.58 -2.53 13.68; N13 1.71 -0.72 13.84; N14 4.54 -0.65 13.78; Al18 3.13 0.02 12.76; Al19 6.17 -0.02 13.01; N22 3.12 1.88 12.89; N23 6.18 1.86 12.89; Al113 3.23 -0.81 15.17; C114 5.01 2.12 15.78; H115 5.30 1.09 16.02; H116 5.87 2.76 16.03; H117 4.23 2.43 16.48; C118 3.75 -2.82 15.67; H119 2.80 -3.29 15.94; H120 4.30 -3.74 15.35; H121 4.24 -2.54 16.61; C122 2.74 0.02 16.85; H123 1.92 -0.56 17.29; H124 3.54 0.07 17.59; H125 2.36 1.04 16.72"}, "notes_on_the_results": {"doubts": ["At the saddle none of the step's own bonds is clearly forming or breaking: each is either well beyond a bond's length or little changed by the unstable mode, in which H119 moves most. So it's either a very loose saddle or that of another motion on the way, such as a group's turning. Values that rest on it are this path's, and a better path may lie lower."]}, "run_times": ["relaxations with the learned potential PET-MAD and D3(BJ) (112 atoms): 51 s on 8 vCPUs (AMD EPYC).", "search for the step's paths with the learned potential PET-MAD and D3(BJ), 2 runs (125 atoms): 5,904 to 6,290 s each on 16 vCPUs (AMD EPYC).", "r²SCAN+rVV10 relaxation in our DFT code, with the learned potential PET-MAD choosing the steps, 7 runs (112 to 125 atoms): 52 to 297 s each on 16 vCPUs (AMD EPYC, Intel Xeon).", "r²SCAN+rVV10 single point in our DFT code, with a search for lower electronic states, 13 runs (112 to 125 atoms): 81 to 283 s each on 16 vCPUs (AMD EPYC, AMD EPYC 9755, Intel Xeon).", "r²SCAN+rVV10 relaxation of a molecule in our DFT code, with the learned potential PET-MAD choosing the steps (13 atoms): 23 s on 8 vCPUs (AMD EPYC).", "r²SCAN+rVV10 single point of a molecule in our DFT code, with a search for lower electronic states (13 atoms): 24 s on 8 vCPUs (AMD EPYC).", "r²SCAN+rVV10 search for saddles and their ends in our DFT code, with the learned potential PET-MAD choosing the steps, 2 runs (125 atoms): 667 to 1,443 s each on 16 vCPUs (Intel Xeon).", "rev-vdW-DF2 single point of a molecule in our DFT code, with a search for lower electronic states (13 atoms): 16 s on 8 vCPUs (AMD EPYC).", "RPBE single point of a molecule in our DFT code, with a search for lower electronic states (13 atoms): 10 s on 8 vCPUs (AMD EPYC).", "HSE06-D3(BJ) single point of a molecule in our DFT code, with a search for lower electronic states (13 atoms): 24 s on 8 vCPUs (AMD EPYC).", "ωB97M-V single point of a molecule in our DFT code, with a search for lower electronic states (13 atoms): 51 s on 8 vCPUs (AMD EPYC).", "rev-vdW-DF2 single point in our DFT code, with a search for lower electronic states (112 atoms): 79 s on 16 vCPUs (AMD EPYC).", "RPBE single point in our DFT code, with a search for lower electronic states (112 atoms): 56 s on 16 vCPUs (AMD EPYC).", "HSE06-D3(BJ) single point in our DFT code, with a search for lower electronic states (112 atoms): 18 s on one H200.", "ωB97M-V single point in our DFT code, with a search for lower electronic states (112 atoms): 44 s on one H200.", "rev-vdW-DF2 single points on 3 structures in our DFT code, with a search for lower electronic states, 2 runs (125 atoms): 181 to 271 s each on 16 vCPUs (AMD EPYC, Intel Xeon).", "RPBE single points on 3 structures in our DFT code, with a search for lower electronic states, 2 runs (125 atoms): 147 to 164 s each on 16 vCPUs (AMD EPYC, Intel Xeon).", "HSE06-D3(BJ) single points on 3 structures in our DFT code, with a search for lower electronic states, 2 runs (125 atoms): 62 to 68 s each on one H100.", "ωB97M-V single points on 3 structures in our DFT code, with a search for lower electronic states, 2 runs (125 atoms): 126 to 136 s each on one H100.", "r²SCAN+rVV10 force constants by finite differences in our DFT code, 6 runs (112 to 125 atoms): 682 to 2,276 s each on 16 vCPUs (AMD EPYC, Intel Xeon).", "r²SCAN+rVV10 force constants by finite differences in our DFT code (13 atoms): 178 s on 8 vCPUs (AMD EPYC)."]}